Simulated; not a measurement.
{"property": "binding of a point defect to a dislocation", "host": "Si", "host_structure": "diamond-cubic", "dislocation": "Frank partial of interstitial type", "burgers_vector": "1/3⟨111⟩, 3.14 Å long", "line": "⟨110⟩", "fault_plane": "{111}", "form": "5/7 ring, with every atom fourfold (rings as seen along the line)", "defect": "interstitial Cr", "series": ["Interstitials at the Frank partial of interstitial type in Si, by defect", "Interstitial Cr at the dislocations of Si, by dislocation", "Interstitial Cr at the Frank partial of interstitial type in diamond-cubic elements, by host"], "definition": "The defect's energy in the perfect crystal less that at its best place found at the core, each over the same cell without it, so that a positive value means attraction. The defect is defined by the atoms added and removed, and may take any shape. The main value has the Fermi level at the middle of each method's own gap, and on each side the charge that HSE06 makes stable there, among those found. The cores' own bands keep their filling.", "cell": "A periodic cell of 624 atoms, 15.4 Å long along the line, has two straight dislocations of opposite sign, joined by a ribbon of extrinsic stacking fault. Each lies 19 Å from the nearest other, and the cell was strained to cancel its mean stress, except along the line. One dislocation takes the defect.", "method": "Plane-wave PAW DFT in our DFT code, at 0 K, with no vibrations or spin–orbit coupling. Every run has a cutoff of 330 eV (the middle of its fade, and below the program's default for many elements) and Gaussian smearing of 0.01 eV. r²SCAN relaxed the structures, at its own lattice. The values in HSE06 and a dielectric-dependent r²SCAN hybrid (8.5% exact exchange, which is 1/ε∞ in r²SCAN) are single points on those. Each supercell's energy follows our DFT code's search for lower electronic states, magnetic ones included. The reference is a perfect supercell of 576 atoms with the same length along the line. Forces are under 0.02 eV/Å, at the k-point (¼, ¼, ¼). Charged cells have Kumagai and Oba's correction, with r²SCAN's static permittivity (a mean of 11.7), and the two cells are aligned by the potential at the atoms farthest from the cores. A charge counts only where our own test finds its carriers bound to the defect, and not spread through the cell or along a core. A carrier that only a hybrid's own relaxation would trap is missed.", "search": "At the core the learned potential PET-OMat made 96 relaxations, from unlike hollows and other places and from random leaps. At each charge of the main search another learned potential relaxed 76 starts. In 112 more in all, the interstitial had changed places with a near atom. DFT relaxed 18 structures: the lowest of those, and at other charges its own lowest. The perfect crystal was searched likewise, with 3 in DFT.", "known_errors": "This kind of calculation missed its small check against measurements. In Si, r²SCAN binds neutral O 44% and neutral B 90% more strongly than measured, and neutral Au 53% more weakly, though measurements average over sites. A weaker check of sites, mostly against images of nitride alloys, passed with 9 of 10: in eight cases in GaN, AlN and diamond (four from one experiment) r²SCAN puts the solute on the observed side of the core, as its size alone would, and in GaN it picks the dislocation that gathers more Al, but not the one that gathers more Mg. Binding energies in other hosts, and the charge levels, are unchecked. In 15 repeats, a cell with 1.8 times the atoms changed r²SCAN's binding by 0.025 eV (3%) on average, and by up to 0.08 eV (20%) for a charged dopant in GaAs. In 5, a longer line changed it by 0.016 eV (1%) on average. In 29 random cases, two searches from different seeds, one twice as wide and neither with exchanges of atoms, gave main values within 0.05 eV in 25. For a vacancy and an interstitial in SiC they differed by 0.6 and 0.7 eV (19 and 66%). In 6 cases the energy at some charge differed by over 0.1 eV, so the other charges and the levels are less sure. On 67 bindings in 14 semiconductors, r²SCAN in VASP differed by 0.024 eV (2%) on average, and at most by 0.18 eV (43%), for Cu in InP. That leaves out five in which VASP ended in another spin state, and those in which it gave no value. In 58 tests of r²SCAN, PBEsol and RPBE on small cells, these settings gave forces within 0.5% of those at 600 eV with the default cores.", "charge": {"at_the_core": 1, "in_the_perfect_crystal": 1}, "binding_energy_eV": {"r²SCAN": 0.38, "HSE06": 0.49, "dielectric-dependent r²SCAN hybrid": 0.42}, "agreement": "All find attraction. They span 0.11 eV, or 26% of their mean size.", "by_charge": {"+2": {"r²SCAN at the core": "leaves holes in a band", "r²SCAN in the perfect crystal": "not calculated"}, "+1": {"r²SCAN at the core": "9 Si at 2.55–2.98 Å, 5.0 μB", "r²SCAN in the perfect crystal": "10 Si at 2.47–2.75 Å, 5.0 μB", "binding_eV": {"r²SCAN": 0.38, "HSE06": 0.49}}, "0": {"r²SCAN at the core": "8 Si at 2.44–3.03 Å, 4.0 μB", "r²SCAN in the perfect crystal": "10 Si at 2.46–2.75 Å, 4.0 μB", "binding_eV": {"r²SCAN": 0.92}}, "−1": {"r²SCAN at the core": "leaves electrons in a band", "r²SCAN in the perfect crystal": "leaves electrons in a band"}, "−2": {"r²SCAN at the core": "leaves electrons in a band", "r²SCAN in the perfect crystal": "not calculated"}}, "charge_levels": {"about": "Transitions between the charges that count, in eV above the perfect crystal's valence edge, so with no shallow, hydrogen-like ones. HSE06 has only the charges that r²SCAN makes stable, or nearly so, in or near its gap, at the core or in the crystal. The core's are given only within the window in which the clean core stays neutral, as judged by the clean array's bands and by opening a bond to trap two carriers.", "r²SCAN": {"crystal's_gap": 0.77, "in_the_perfect_crystal": {"+1/0": 0.71}, "window": [0.16, 0.42], "at_the_core": "none found", "binding_eV_with_the_Fermi_level_at_the_window's_ends": [0.38, 0.63]}, "HSE06": {"crystal's_gap": 1.15, "in_the_perfect_crystal": "none found", "window": [0.19, 0.8], "at_the_core": {"+1/0": 0.58}, "binding_eV_with_the_Fermi_level_at_the_window's_ends": [0.49, 0.71]}}, "by_place": {"about": "r²SCAN's binding at each unlike place that it relaxed, with the charge +1 there and in the perfect crystal. It leaves out 2 where the defect didn't hold that charge or the other dislocation changed, which may be lower.", "columns": ["x from the core's middle (Å)", "y", "the clean site's volume (% over the crystal's)", "nearest atoms", "binding (eV)"], "rows": [[0.2, -2.3, 0.8, "9 Si at 2.55–2.98 Å", 0.38], [-1.8, 1.3, 3.9, "9 Si at 2.49–2.98 Å", 0.38], [-0.7, -2.3, 3.3, "8 Si at 2.46–2.99 Å", 0.36], [-4.0, 0.7, 5.3, "9 Si at 2.48–2.93 Å", 0.27], [-0.9, 1.5, 0.0, "7 Si at 2.40–2.74 Å", 0.21]]}, "structures_in_r²SCAN": {"about": "Of the main states. Atoms are given in Å from the guest, with z along the line, and at the core y normal to {111}. The crystal's nearest neighbours are 2.36 Å apart. An interstitial's clean site is the six nearest atoms of the clean cell. A Löwdin charge depends on its basis, and suits only a comparison of the two places.", "clean_core": {"period_ang": 3.85, "in_7.70_ang_of_line": {"rings_of_3_4_5_or_7_atoms": {"5": 4, "7": 6}, "atoms_without_their_four_usual_neighbours": {}}, "shortest_and_longest_bonds_ang": {"Si–Si": [2.26, 2.54]}, "least_and_greatest_bond_angle_deg": [86, 133]}, "at_the_core": {"ang_from_the_core's_middle": 2.3, "side": "level with its middle", "clean_site's_Voronoi_volume_percent_over_the_crystal's": 0.8, "electron's_potential_energy_at_the_clean_site_over_the_far_atoms'_eV": 0.02, "nearest_atoms": "9 Si at 2.55–2.98 Å", "host_atoms_that_moved_over_0.3_bonds": 0, "Lowdin_charge_e": 0.78, "moment_added_to_the_cell_muB": 5.0, "guest's_Hirshfeld_moment_muB": 3.82, "charge_correction_eV": 0.06, "atoms": ["Cr 0.00 0.00 0.00", "Si -2.04 -1.36 0.69", "Si 1.77 0.27 -1.82", "Si -2.13 1.17 0.91", "Si 1.65 0.28 2.09", "Si -0.05 1.99 1.87", "Si -0.02 1.92 -1.97", "Si -0.96 -2.31 -1.31", "Si 1.38 -2.02 -1.51", "Si 2.88 0.76 0.17", "Si 0.50 3.23 0.00", "Si 1.36 -2.02 2.34", "Si -0.95 -2.33 2.57", "Si -2.08 1.16 -2.91", "Si 2.46 -2.88 0.43", "Si -1.99 -1.28 -3.20", "Si -3.14 2.19 -1.09", "Si 2.79 3.02 0.12"]}, "in_the_perfect_crystal": {"nearest_atoms": "10 Si at 2.47–2.75 Å", "host_atoms_that_moved_over_0.3_bonds": 0, "Lowdin_charge_e": 0.72, "moment_added_to_the_cell_muB": 5.0, "guest's_Hirshfeld_moment_muB": 3.52, "charge_correction_eV": 0.07, "atoms": ["Cr 0.00 0.00 0.00", "Si -1.17 0.82 2.02", "Si -1.16 0.82 -2.02", "Si 0.00 -2.47 0.00", "Si 2.33 0.82 0.00", "Si -1.12 -1.59 1.94", "Si 1.12 1.59 1.94", "Si -2.24 1.59 0.00", "Si 2.24 -1.59 0.00", "Si -1.12 -1.59 -1.94", "Si 1.12 1.59 -1.94"]}}, "run_times": ["r²SCAN relaxation of the host alone in the dipole's cell, with a search for lower electronic states, in our DFT code (624 atoms): 403 s on 32 vCPUs (AMD EPYC).", "a search of a defect's sites and shapes, with the learned potential PET-OMat, 2 runs (576 to 624 atoms): 224 to 445 s each on 16 vCPUs (AMD EPYC).", "r²SCAN relaxation of the defect in the dipole's cell, with a search for lower electronic states, in our DFT code, 15 runs (625 atoms): 825 to 2,453 s each on 32 vCPUs (AMD EPYC).", "relaxations with a learned potential, and not DFT, 14 runs (577 to 625 atoms): 5 to 24 s each on one shared H100.", "r²SCAN relaxation of the defect in the dipole's cell, with a search for lower electronic states, in our DFT code, 3 runs (625 atoms): 53 to 82 s each on one H100.", "r²SCAN relaxation of the host after the guest has left, in the dipole's cell, with a search for lower electronic states, in our DFT code (624 atoms): 554 s on 32 vCPUs (AMD EPYC).", "r²SCAN relaxation of the host after the guest has left, in the dipole's cell, with a search for lower electronic states, in our DFT code (624 atoms): 35 s on one H100.", "HSE06 single point of the defect in the dipole's cell, with a search for lower electronic states, in our DFT code (625 atoms): 238 s on one H100.", "HSE06 single point of the host alone in the dipole's cell, with a search for lower electronic states, in our DFT code (624 atoms): 51 s on one H200.", "HSE06 single point of the defect in the dipole's cell, with a search for lower electronic states, in our DFT code, 2 runs (625 atoms): 127 to 136 s each on one H200.", "r²SCAN relaxation of carriers that the clean core traps, in the dipole's cell, with a search for lower electronic states, in our DFT code, 2 runs (624 atoms): 420 to 443 s each on 32 vCPUs (AMD EPYC).", "dielectric-dependent r²SCAN hybrid single point of the defect in the dipole's cell, with a search for lower electronic states, in our DFT code (625 atoms): 182 s on one H100.", "dielectric-dependent r²SCAN hybrid single point of the host alone in the dipole's cell, with a search for lower electronic states, in our DFT code (624 atoms): 70 s on one H100.", "r²SCAN relaxation of the host alone in the perfect supercell, with a search for lower electronic states, in our DFT code (576 atoms): 321 s on 32 vCPUs (AMD EPYC).", "r²SCAN relaxation of the defect in the perfect supercell, with a search for lower electronic states, in our DFT code, 3 runs (577 atoms): 1,171 to 1,380 s each on 32 vCPUs (AMD EPYC).", "HSE06 single point of the defect in the perfect supercell, with a search for lower electronic states, in our DFT code (577 atoms): 104 s on one H200.", "HSE06 single point of the host alone in the perfect supercell, with a search for lower electronic states, in our DFT code (576 atoms): 47 s on one H100.", "HSE06 single point of the defect in the perfect supercell, with a search for lower electronic states, in our DFT code (577 atoms): 140 s on one H100.", "dielectric-dependent r²SCAN hybrid single point of the defect in the perfect supercell, with a search for lower electronic states, in our DFT code (577 atoms): 132 s on one H100.", "dielectric-dependent r²SCAN hybrid single point of the host alone in the perfect supercell, with a search for lower electronic states, in our DFT code (576 atoms): 56 s on one H200."]}